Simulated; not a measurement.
{"formula": "Nb3S4", "space_group": "P6_3/m", "property": "vacancy", "of": {"defect": "S vacancy", "site": ["S", "2c", "1/3", "2/3", 0.25], "charge": 0}, "method": {"name": "r²SCAN supercell, relaxed in a fixed cell", "program": "dft", "known_error": "In 25 pure metals the vacancy's energy was 0.3 eV from the measured one on average and up to 1.1 eV off; no alloy or metallic compound was checked, and of magnetic compounds only two oxides, whose O vacancies were 0.3 and 0.9 eV too high."}, "notes": ["It is in a supercell of 56 atoms that repeats every 9.6 Å.", "In the compound the chemical potential of S is at most its element's, and wherever it is lower, the vacancy costs less by as much.", "An element's sites are numbered in the order in which the structure lists them."], "values": {"formation_energy_with_its_atom_put_in_its_element_eV": 3.55, "the_same_with_no_atom_moved_eV": 3.77, "element_as": "orthorhombic S₈ (space group Fddd)", "change_of_net_moment_muB": 0.0}, "structure": {"cell": {"a": 9.648, "c": 3.385}, "sites": [["Nb", "6h", 0.4852, 0.1117, 0.25], ["S", "2c", "1/3", "2/3", 0.25], ["S", "6h", 0.3461, 0.2882, 0.25]], "relaxed_in": "r²SCAN", "starting_structure": "a calculated one from the Materials Project"}, "ground_state": {"method": "r²SCAN", "program": "dft", "energy_above_hull_meV_per_atom": 0, "magnetic_order": "none"}, "notes_on_the_results": {"notes": ["Of the sites that DFT relaxed, the cheapest is S1.", "Relaxing moves the nearest atoms: 6 Nb by 0.01 Å outwards on average.", "A learned potential (PET-OMat) gave DFT its first guesses, and found no other low minimum by pushing the atoms around this vacancy. Also relaxed: S2, 0.49 eV higher (its largest move is S's 0.07 Å)."]}, "run_times": {"this_property": ["The learned potential PET-OMat, relaxations of a supercell with a vacancy (55 atoms, 2 defect positions): 55 s on 16 vCPUs (AMD EPYC).", "r²SCAN relaxation in a fixed cell, 3 runs (18 k-points): from 62 s (56 atoms, 4 steps) to 2.7 min (55 atoms, 6 steps) on 16 vCPUs (AMD EPYC), summing to 4.8 min.", "r²SCAN single point, 8 runs: from 5 s (14 atoms, 720 k-points) to 6.7 min (55 atoms, 18 k-points, spin-polarised) on 16 vCPUs, summing to 13 min.", "r²SCAN single point (14 atoms, 72 k-points): 3 s on 4 vCPUs (AMD EPYC).", "Together these used 5.1 vCPU-hours.", "Its runs, timed or not, include those on the perfect crystal, but not any shared ones behind its element's energy."]}}